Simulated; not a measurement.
{"material": "amorphous Si₀.₈Ge₀.₂O₂ on GaN", "family": "amorphous insulators on GaN and silicon carbide", "design": {"channel": "GaN", "host": "Si", "guest": "Ge", "share": 0.2, "nitrogen": 0}, "what": "one periodic stack of amorphous Si₀.₈Ge₀.₂O₂ and GaN(0001), with two interfaces", "formula": "Ga120Ge8H18N120O89Si32", "method": "Quenched from the melt with the learned potential PET-MAD, and partly relaxed in r²SCAN with the channel's inner planes held. The barriers use this stack's line-up, HSE06 edges for the channel, and dielectric-dependent PBE0 edges for the vibrating glass. The channel is two mirrored halves, whose backs are capped with hydrogen and face each other across a gap.", "check_against_measurements": {"summary": "Barriers for holes were compared with 18 photoemission values from three groups, mostly of simple oxides on GaN. A change of insulator within one group's values was 0.63 eV off, against 1.03 eV for predicting no change, but among the metal oxides alone it was hardly better than predicting no change. Barriers for electrons failed the same check (1.6 eV off, no better than no change), and oxynitrides, the interface's own dipole and the other properties are unchecked.", "properties": {"barrier for holes": {"bar": "missed, with an error in a change of 0.63 eV, where 0.5 was allowed and predicting no change gives 1.03", "least_change_taken_as_resolved": "0.65 eV"}}, "failed": {"barrier for electrons": "an error in a change of 1.63 eV, against a bar of 0.50 and 1.60 for predicting no change"}}, "known_limit": "Against 12 measured cases on GaN and SiC, ten of this method's conduction edges were within about 0.8 eV, as often high as low. MgO's was about 3 eV too low, and that of an oxide of Al and Ti 1.5 eV too high. So a change in the barrier for electrons between insulators was no better than predicting none.", "caveats": ["By our own rule, a cell is partly crystallised if its cations' strongest Bragg peak is over half a perfect crystal's. Glassy ones have 0.15 to 0.4 of it, and some lie between.", "The hybrid's gaps of these glasses can miss those of real films by about 2 eV either way. Silica's is 9.9 eV against a measured 8.9 (Afanas'ev and Stesmans, 2000), and MgO's barriers on GaN are 2.3 eV for holes and 0.1 for electrons, against a measured 1.2 and 2.8 (Supardan and colleagues, 2019)."], "against_photoemission": "This very pair wasn't compared. In the check's SiO₂ on GaN, the barrier for holes is within 0.1 eV of the median of 2 series of measurements (whose values span 1.2 eV). This design may miss by another amount.", "quench_ps": 13.8, "partly_crystallised": false, "strongest_bragg_peak_of_the_cations": 0.271, "barriers_ev": {"electrons": 3.875, "holes": 1.859}, "r2scan_gap_at_one_k_point_ev": 1.293, "largest_force_left_ev_angstrom": 0.085, "structure_from_learned_potential": {"lattice_angstrom": [[9.567, 5.524, 0.0], [-9.567, 5.524, 0.0], [0.0, 0.0, 48.73]], "sites_fractional": [["Ga", 0.99, 0.5005, 0.5763], ["Ga", 0.1691, 0.8326, 0.5758], ["Ga", 0.0012, 0.9975, 0.5735], ["Ga", 0.1623, 0.3278, 0.5747], ["Ga", 0.332, 0.6648, 0.5712], ["Ga", 0.3364, 0.1657, 0.5725], ["Ga", 0.4978, 0.4973, 0.5754], ["Ga", 0.666, 0.8309, 0.5746], ["Ga", 0.4981, 0.9951, 0.5766], ["Ga", 0.6639, 0.329, 0.5774], ["Ga", 0.8361, 0.6699, 0.5777], ["Ga", 0.833, 0.1645, 0.5772], ["N", 0.1634, 0.6614, 0.5625], ["N", 0.3344, 0.9967, 0.562], ["N", 0.165, 0.1658, 0.5613], ["N", 0.3277, 0.4954, 0.5626], ["N", 0.4987, 0.8294, 0.5615], ["N", 0.5014, 0.3343, 0.5621], ["N", 0.6663, 0.6642, 0.5633], ["N", 0.8347, 0.9992, 0.5629], ["N", 0.6663, 0.1613, 0.5636], ["N", 0.8241, 0.4996, 0.5623], ["N", 0.0027, 0.8323, 0.5623], ["N", 0.9985, 0.3351, 0.5639], ["Ga", 0.1651, 0.6656, 0.5221], ["Ga", 0.3336, 0.9988, 0.5222], ["Ga", 0.1663, 0.1665, 0.5215], ["Ga", 0.3328, 0.4987, 0.5219], ["Ga", 0.5007, 0.834, 0.5217], ["Ga", 0.5016, 0.3341, 0.5223], ["Ga", 0.6674, 0.6661, 0.5229], ["Ga", 0.8336, 0.0006, 0.5224], ["Ga", 0.6667, 0.1662, 0.5232], ["Ga", 0.8311, 0.4999, 0.5227], ["Ga", 1.0, 0.8324, 0.5223], ["Ga", 0.9994, 0.3338, 0.523], ["N", 0.0, 0.5, 0.5093], ["N", 0.1667, 0.8333, 0.5093], ["N", 0.0, 0.0, 0.5093], ["N", 0.1667, 0.3333, 0.5093], ["N", 0.3333, 0.6667, 0.5093], ["N", 0.3333, 0.1667, 0.5093], ["N", 0.5, 0.5, 0.5093], ["N", 0.6667, 0.8333, 0.5093], ["N", 0.5, 0.0, 0.5093], ["N", 0.6667, 0.3333, 0.5093], ["N", 0.8333, 0.6667, 0.5093], ["N", 0.8333, 0.1667, 0.5093], ["Ga", 0.0, 0.5, 0.4692], ["Ga", 0.1667, 0.8333, 0.4692], ["Ga", 0.0, 0.0, 0.4692], ["Ga", 0.1667, 0.3333, 0.4692], ["Ga", 0.3333, 0.6667, 0.4692], ["Ga", 0.3333, 0.1667, 0.4692], ["Ga", 0.5, 0.5, 0.4692], ["Ga", 0.6667, 0.8333, 0.4692], ["Ga", 0.5, 0.0, 0.4692], ["Ga", 0.6667, 0.3333, 0.4692], ["Ga", 0.8333, 0.6667, 0.4692], ["Ga", 0.8333, 0.1667, 0.4692], ["N", 0.1667, 0.6667, 0.456], ["N", 0.3333, 1.0, 0.456], ["N", 0.1667, 0.1667, 0.456], ["N", 0.3333, 0.5, 0.456], ["N", 0.5, 0.8333, 0.456], ["N", 0.5, 0.3333, 0.456], ["N", 0.6667, 0.6667, 0.456], ["N", 0.8333, 1.0, 0.456], ["N", 0.6667, 0.1667, 0.456], ["N", 0.8333, 0.5, 0.456], ["N", 0.0, 0.8333, 0.456], ["N", 1.0, 0.3333, 0.456], ["Ga", 0.1667, 0.6667, 0.4159], ["Ga", 0.3333, 1.0, 0.4159], ["Ga", 0.1667, 0.1667, 0.4159], ["Ga", 0.3333, 0.5, 0.4159], ["Ga", 0.5, 0.8333, 0.4159], ["Ga", 0.5, 0.3333, 0.4159], ["Ga", 0.6667, 0.6667, 0.4159], ["Ga", 0.8333, 1.0, 0.4159], ["Ga", 0.6667, 0.1667, 0.4159], ["Ga", 0.8333, 0.5, 0.4159], ["Ga", 0.0, 0.8333, 0.4159], ["Ga", 1.0, 0.3333, 0.4159], ["N", 0.0, 0.5, 0.4028], ["N", 0.1667, 0.8333, 0.4028], ["N", 0.0, 0.0, 0.4028], ["N", 0.1667, 0.3333, 0.4028], ["N", 0.3333, 0.6667, 0.4028], ["N", 0.3333, 0.1667, 0.4028], ["N", 0.5, 0.5, 0.4028], ["N", 0.6667, 0.8333, 0.4028], ["N", 0.5, 0.0, 0.4028], ["N", 0.6667, 0.3333, 0.4028], ["N", 0.8333, 0.6667, 0.4028], ["N", 0.8333, 0.1667, 0.4028], ["Ga", 0.0, 0.5, 0.3626], ["Ga", 0.1667, 0.8333, 0.3626], ["Ga", 0.0, 0.0, 0.3626], ["Ga", 0.1667, 0.3333, 0.3626], ["Ga", 0.3333, 0.6667, 0.3626], ["Ga", 0.3333, 0.1667, 0.3626], ["Ga", 0.5, 0.5, 0.3626], ["Ga", 0.6667, 0.8333, 0.3626], ["Ga", 0.5, 0.0, 0.3626], ["Ga", 0.6667, 0.3333, 0.3626], ["Ga", 0.8333, 0.6667, 0.3626], ["Ga", 0.8333, 0.1667, 0.3626], ["N", 0.1667, 0.6667, 0.3495], ["N", 0.3333, 1.0, 0.3495], ["N", 0.1667, 0.1667, 0.3495], ["N", 0.3333, 0.5, 0.3495], ["N", 0.5, 0.8333, 0.3495], ["N", 0.5, 0.3333, 0.3495], ["N", 0.6667, 0.6667, 0.3495], ["N", 0.8333, 1.0, 0.3495], ["N", 0.6667, 0.1667, 0.3495], ["N", 0.8333, 0.5, 0.3495], ["N", 0.0, 0.8333, 0.3495], ["N", 1.0, 0.3333, 0.3495], ["H", 0.3333, 1.0, 0.3285], ["H", 0.1667, 0.1667, 0.3285], ["H", 0.3333, 0.5, 0.3285], ["H", 0.5, 0.8333, 0.3285], ["H", 0.6667, 0.6667, 0.3285], ["H", 0.6667, 0.1667, 0.3285], ["H", 0.8333, 0.5, 0.3285], ["H", 0.0, 0.8333, 0.3285], ["H", 1.0, 0.3333, 0.3285], ["Ga", 0.0033, 0.5096, 0.9984], ["Ga", 0.1708, 0.8403, 0.0007], ["Ga", 0.0092, 0.0073, 0.001], ["Ga", 0.1715, 0.3363, 0.9942], ["Ga", 0.3305, 0.6677, 0.0051], ["Ga", 0.3412, 0.1742, 0.0007], ["Ga", 0.5118, 0.5057, 0.9991], ["Ga", 0.6723, 0.8407, 0.0006], ["Ga", 0.499, 0.0009, 0.9994], ["Ga", 0.6781, 0.3459, 0.0005], ["Ga", 0.8404, 0.6812, 0.999], ["Ga", 0.8332, 0.1726, 0.001], ["N", 0.1702, 0.6743, 0.0149], ["N", 0.3404, 0.0062, 0.014], ["N", 0.1734, 0.1784, 0.0131], ["N", 0.3378, 0.5018, 0.0105], ["N", 0.5022, 0.8341, 0.013], ["N", 0.5088, 0.3393, 0.0134], ["N", 0.6718, 0.6766, 0.0133], ["N", 0.8382, 0.0082, 0.0125], ["N", 0.6667, 0.1687, 0.0128], ["N", 0.8427, 0.5166, 0.0135], ["N", 0.0056, 0.8411, 0.0147], ["N", 0.0038, 0.3379, 0.0103], ["Ga", 0.1658, 0.6679, 0.0542], ["Ga", 0.3341, 0.0006, 0.0534], ["Ga", 0.1678, 0.1687, 0.0528], ["Ga", 0.3335, 0.498, 0.0526], ["Ga", 0.5012, 0.8344, 0.0537], ["Ga", 0.5011, 0.3335, 0.0532], ["Ga", 0.668, 0.6678, 0.0531], ["Ga", 0.8346, 0.0012, 0.0533], ["Ga", 0.6662, 0.1668, 0.0532], ["Ga", 0.8353, 0.5032, 0.0531], ["Ga", 0.0005, 0.8337, 0.0536], ["Ga", 0.0018, 0.3346, 0.052], ["N", 0.0, 0.5, 0.0664], ["N", 0.1667, 0.8333, 0.0664], ["N", 0.0, 0.0, 0.0664], ["N", 0.1667, 0.3333, 0.0664], ["N", 0.3333, 0.6667, 0.0664], ["N", 0.3333, 0.1667, 0.0664], ["N", 0.5, 0.5, 0.0664], ["N", 0.6667, 0.8333, 0.0664], ["N", 0.5, 0.0, 0.0664], ["N", 0.6667, 0.3333, 0.0664], ["N", 0.8333, 0.6667, 0.0664], ["N", 0.8333, 0.1667, 0.0664], ["Ga", 0.0, 0.5, 0.1066], ["Ga", 0.1667, 0.8333, 0.1066], ["Ga", 0.0, 0.0, 0.1066], ["Ga", 0.1667, 0.3333, 0.1066], ["Ga", 0.3333, 0.6667, 0.1066], ["Ga", 0.3333, 0.1667, 0.1066], ["Ga", 0.5, 0.5, 0.1066], ["Ga", 0.6667, 0.8333, 0.1066], ["Ga", 0.5, 0.0, 0.1066], ["Ga", 0.6667, 0.3333, 0.1066], ["Ga", 0.8333, 0.6667, 0.1066], ["Ga", 0.8333, 0.1667, 0.1066], ["N", 0.1667, 0.6667, 0.1197], ["N", 0.3333, 1.0, 0.1197], ["N", 0.1667, 0.1667, 0.1197], ["N", 0.3333, 0.5, 0.1197], ["N", 0.5, 0.8333, 0.1197], ["N", 0.5, 0.3333, 0.1197], ["N", 0.6667, 0.6667, 0.1197], ["N", 0.8333, 1.0, 0.1197], ["N", 0.6667, 0.1667, 0.1197], ["N", 0.8333, 0.5, 0.1197], ["N", 0.0, 0.8333, 0.1197], ["N", 1.0, 0.3333, 0.1197], ["Ga", 0.1667, 0.6667, 0.1599], ["Ga", 0.3333, 1.0, 0.1599], ["Ga", 0.1667, 0.1667, 0.1599], ["Ga", 0.3333, 0.5, 0.1599], ["Ga", 0.5, 0.8333, 0.1599], ["Ga", 0.5, 0.3333, 0.1599], ["Ga", 0.6667, 0.6667, 0.1599], ["Ga", 0.8333, 1.0, 0.1599], ["Ga", 0.6667, 0.1667, 0.1599], ["Ga", 0.8333, 0.5, 0.1599], ["Ga", 0.0, 0.8333, 0.1599], ["Ga", 1.0, 0.3333, 0.1599], ["N", 0.0, 0.5, 0.173], ["N", 0.1667, 0.8333, 0.173], ["N", 0.0, 0.0, 0.173], ["N", 0.1667, 0.3333, 0.173], ["N", 0.3333, 0.6667, 0.173], ["N", 0.3333, 0.1667, 0.173], ["N", 0.5, 0.5, 0.173], ["N", 0.6667, 0.8333, 0.173], ["N", 0.5, 0.0, 0.173], ["N", 0.6667, 0.3333, 0.173], ["N", 0.8333, 0.6667, 0.173], ["N", 0.8333, 0.1667, 0.173], ["Ga", 0.0, 0.5, 0.2132], ["Ga", 0.1667, 0.8333, 0.2132], ["Ga", 0.0, 0.0, 0.2132], ["Ga", 0.1667, 0.3333, 0.2132], ["Ga", 0.3333, 0.6667, 0.2132], ["Ga", 0.3333, 0.1667, 0.2132], ["Ga", 0.5, 0.5, 0.2132], ["Ga", 0.6667, 0.8333, 0.2132], ["Ga", 0.5, 0.0, 0.2132], ["Ga", 0.6667, 0.3333, 0.2132], ["Ga", 0.8333, 0.6667, 0.2132], ["Ga", 0.8333, 0.1667, 0.2132], ["N", 0.1667, 0.6667, 0.2263], ["N", 0.3333, 1.0, 0.2263], ["N", 0.1667, 0.1667, 0.2263], ["N", 0.3333, 0.5, 0.2263], ["N", 0.5, 0.8333, 0.2263], ["N", 0.5, 0.3333, 0.2263], ["N", 0.6667, 0.6667, 0.2263], ["N", 0.8333, 1.0, 0.2263], ["N", 0.6667, 0.1667, 0.2263], ["N", 0.8333, 0.5, 0.2263], ["N", 0.0, 0.8333, 0.2263], ["N", 1.0, 0.3333, 0.2263], ["H", 0.3333, 1.0, 0.2473], ["H", 0.1667, 0.1667, 0.2473], ["H", 0.3333, 0.5, 0.2473], ["H", 0.5, 0.8333, 0.2473], ["H", 0.6667, 0.6667, 0.2473], ["H", 0.6667, 0.1667, 0.2473], ["H", 0.8333, 0.5, 0.2473], ["H", 0.0, 0.8333, 0.2473], ["H", 1.0, 0.3333, 0.2473], ["O", 0.1562, 0.7831, 0.6113], ["O", 0.7908, 0.0305, 0.8737], ["O", 0.0553, 0.8723, 0.6549], ["Si", 0.3607, 0.307, 0.6712], ["O", 0.5385, 0.8181, 0.8642], ["O", 0.3048, 0.8266, 0.658], ["O", 0.0944, 0.56, 0.7652], ["O", 0.6278, 0.1245, 0.7825], ["Si", 0.1752, 0.2628, 0.8718], ["O", 0.1706, 0.1111, 0.7417], ["O", 0.6746, 0.2713, 0.9194], ["O", 0.9573, 0.0957, 0.7709], ["Si", 0.8915, 0.1572, 0.8532], ["O", 0.1098, 0.0911, 0.8738], ["Si", 0.197, 0.9451, 0.8061], ["O", 0.1503, 0.8534, 0.7785], ["O", 0.228, 0.1711, 0.6567], ["O", 0.6123, 0.9504, 0.9139], ["O", 0.1363, 0.8418, 0.8323], ["O", 0.1966, 0.5274, 0.9188], ["O", 0.8185, 0.2522, 0.8499], ["O", 0.8668, 0.7334, 0.9628], ["O", 0.9201, 0.5034, 0.6101], ["O", 0.1643, 0.4214, 0.8026], ["O", 0.3328, 0.1672, 0.9636], ["Si", 0.817, 0.7384, 0.7662], ["O", 0.3457, 0.441, 0.6609], ["Si", 0.5911, 0.0091, 0.6824], ["O", 0.5122, 0.964, 0.9629], ["O", 0.1924, 0.7909, 0.7276], ["O", 0.0276, 0.0125, 0.9637], ["Si", 0.5406, 0.4424, 0.7755], ["O", 0.9376, 0.3872, 0.9278], ["O", 0.7059, 0.8852, 0.9603], ["O", 0.7491, 0.0561, 0.6885], ["O", 0.1837, 0.0152, 0.9169], ["O", 0.5106, 0.3338, 0.6601], ["Si", 0.0482, 0.4711, 0.7943], ["Si", 0.6678, 0.8234, 0.6425], ["O", 0.6516, 0.6081, 0.7677], ["Ge", 0.8231, 0.8304, 0.9415], ["O", 0.4521, 0.9309, 0.6116], ["O", 0.877, 0.3567, 0.7929], ["Ge", 0.9609, 0.0093, 0.8001], ["O", 0.0211, 0.6181, 0.8659], ["O", 0.9085, 0.0851, 0.8257], ["O", 0.8556, 0.7355, 0.6136], ["Si", 0.7895, 0.2944, 0.9421], ["O", 0.0687, 0.5874, 0.8165], ["Si", 0.6698, 0.3948, 0.9015], ["O", 0.1861, 0.8677, 0.9642], ["O", 0.0367, 0.2728, 0.8665], ["Si", 0.1853, 0.15, 0.6252], ["O", 0.563, 0.1158, 0.665], ["Si", 0.0492, 0.9711, 0.8977], ["O", 0.48, 0.9313, 0.7063], ["O", 0.043, 0.412, 0.6404], ["Si", 0.7045, 0.2852, 0.7946], ["Si", 0.5643, 0.5443, 0.9346], ["O", 0.8276, 0.8918, 0.6516], ["O", 0.961, 0.9935, 0.7001], ["Si", 0.9709, 0.662, 0.8932], ["O", 0.0336, 0.0075, 0.6147], ["Si", 0.6612, 0.2235, 0.8542], ["O", 0.7917, 0.3777, 0.6569], ["Si", 0.4805, 0.9864, 0.7915], ["O", 0.2751, 0.345, 0.8452], ["Ge", 0.9853, 0.0463, 0.7373], ["O", 0.7757, 0.3694, 0.9687], ["O", 0.9142, 0.9533, 0.9155], ["Si", 0.4351, 0.5566, 0.6379], ["Si", 0.3306, 0.2071, 0.7328], ["O", 0.9838, 0.178, 0.6625], ["Ge", 0.3653, 0.9318, 0.7321], ["O", 0.4166, 0.5386, 0.9335], ["O", 0.4019, 0.6134, 0.8271], ["O", 0.309, 0.1529, 0.6089], ["O", 0.4231, 0.8986, 0.7629], ["O", 0.4542, 0.4834, 0.6114], ["Si", 0.6268, 0.9647, 0.8805], ["O", 0.3678, 0.0276, 0.8041], ["O", 0.5535, 0.4248, 0.9138], ["Si", 0.0743, 0.54, 0.9337], ["O", 0.1344, 0.0495, 0.8075], ["Si", 0.939, 0.4768, 0.6418], ["O", 0.6258, 0.2515, 0.824], ["O", 0.9664, 0.1925, 0.7211], ["O", 0.6329, 0.3311, 0.8713], ["O", 0.3731, 0.6632, 0.6274], ["O", 0.8608, 0.8234, 0.7961], ["Si", 0.4316, 0.7636, 0.8382], ["Ge", 0.1852, 0.0157, 0.9523], ["Si", 0.4143, 0.8254, 0.6361], ["O", 0.6468, 0.3811, 0.7809], ["O", 0.3412, 0.2812, 0.7031], ["O", 0.0622, 0.6651, 0.9193], ["O", 0.8572, 0.858, 0.7433], ["Ge", 0.0824, 0.7089, 0.757], ["O", 0.4261, 0.4311, 0.7988], ["Ge", 0.1364, 0.777, 0.6464], ["O", 0.5741, 0.069, 0.8683], ["Si", 0.1278, 0.697, 0.8413], ["O", 0.8619, 0.1726, 0.6144], ["O", 0.4939, 0.8823, 0.8137], ["Si", 0.6434, 0.9828, 0.946], ["Si", 0.9364, 0.8628, 0.6344], ["O", 0.1361, 0.2671, 0.6155], ["O", 0.4357, 0.3412, 0.7514], ["O", 0.1829, 0.3417, 0.9566], ["O", 0.7753, 0.1438, 0.9529], ["Si", 0.9947, 0.2525, 0.6341], ["O", 0.5618, 0.8826, 0.6567], ["O", 0.9045, 0.6569, 0.7579], ["Si", 0.9168, 0.1076, 0.6925], ["O", 0.0213, 0.6158, 0.6602], ["O", 0.9916, 0.814, 0.8862], ["Ge", 0.6168, 0.2725, 0.6472], ["O", 0.8128, 0.543, 0.8999], ["O", 0.0988, 0.5619, 0.9662], ["Si", 0.3133, 0.4491, 0.8181], ["O", 0.3959, 0.1025, 0.7295], ["O", 0.5857, 0.5092, 0.9657], ["O", 0.6075, 0.2585, 0.6119], ["O", 0.2407, 0.3281, 0.9017], ["O", 0.6822, 0.6964, 0.9232], ["O", 0.2849, 0.7399, 0.8498], ["O", 0.5843, 0.6633, 0.6519], ["Si", 0.2546, 0.425, 0.9284], ["O", 0.6548, 0.8483, 0.6111]]}, "structure_after_r2scan": {"lattice_angstrom": [[9.567, 5.524, 0.0], [-9.567, 5.524, 0.0], [0.0, 0.0, 48.73]], "sites_fractional": [["Ga", 0.9856, 0.4982, 0.5769], ["Ga", 0.1658, 0.8289, 0.5764], ["Ga", 0.9987, 0.9958, 0.5736], ["Ga", 0.1604, 0.3269, 0.5753], ["Ga", 0.3313, 0.6658, 0.5723], ["Ga", 0.3351, 0.1641, 0.5739], ["Ga", 0.4947, 0.4942, 0.5757], ["Ga", 0.6623, 0.8288, 0.5744], ["Ga", 0.4933, 0.9914, 0.5774], ["Ga", 0.6641, 0.3263, 0.5789], ["Ga", 0.8322, 0.669, 0.5771], ["Ga", 0.8308, 0.1623, 0.5775], ["N", 0.1609, 0.6586, 0.5628], ["N", 0.3308, 0.9945, 0.5625], ["N", 0.1634, 0.165, 0.5618], ["N", 0.326, 0.4953, 0.5629], ["N", 0.4972, 0.8294, 0.5611], ["N", 0.5002, 0.3315, 0.5627], ["N", 0.6618, 0.6618, 0.563], ["N", 0.8322, 0.9968, 0.563], ["N", 0.6638, 0.1586, 0.564], ["N", 0.822, 0.4995, 0.5622], ["N", 0.0003, 0.8315, 0.5623], ["N", 0.9965, 0.3332, 0.5641], ["Ga", 0.165, 0.6653, 0.5224], ["Ga", 0.3332, 0.9987, 0.5226], ["Ga", 0.1664, 0.1666, 0.5219], ["Ga", 0.3325, 0.499, 0.5222], ["Ga", 0.5002, 0.834, 0.5217], ["Ga", 0.5015, 0.3336, 0.5228], ["Ga", 0.6666, 0.6657, 0.5229], ["Ga", 0.8332, 0.0003, 0.5226], ["Ga", 0.6661, 0.1657, 0.5235], ["Ga", 0.8307, 0.4999, 0.5228], ["Ga", 0.9998, 0.8324, 0.5224], ["Ga", 0.9993, 0.3337, 0.5232], ["N", 0.0, 0.5, 0.5093], ["N", 0.1667, 0.8333, 0.5093], ["N", 0.0, 0.0, 0.5093], ["N", 0.1667, 0.3333, 0.5093], ["N", 0.3333, 0.6667, 0.5093], ["N", 0.3333, 0.1667, 0.5093], ["N", 0.5, 0.5, 0.5093], ["N", 0.6667, 0.8333, 0.5093], ["N", 0.5, 0.0, 0.5093], ["N", 0.6667, 0.3333, 0.5093], ["N", 0.8333, 0.6667, 0.5093], ["N", 0.8333, 0.1667, 0.5093], ["Ga", 0.0, 0.5, 0.4692], ["Ga", 0.1667, 0.8333, 0.4692], ["Ga", 0.0, 0.0, 0.4692], ["Ga", 0.1667, 0.3333, 0.4692], ["Ga", 0.3333, 0.6667, 0.4692], ["Ga", 0.3333, 0.1667, 0.4692], ["Ga", 0.5, 0.5, 0.4692], ["Ga", 0.6667, 0.8333, 0.4692], ["Ga", 0.5, 0.0, 0.4692], ["Ga", 0.6667, 0.3333, 0.4692], ["Ga", 0.8333, 0.6667, 0.4692], ["Ga", 0.8333, 0.1667, 0.4692], ["N", 0.1667, 0.6667, 0.456], ["N", 0.3333, 1.0, 0.456], ["N", 0.1667, 0.1667, 0.456], ["N", 0.3333, 0.5, 0.456], ["N", 0.5, 0.8333, 0.456], ["N", 0.5, 0.3333, 0.456], ["N", 0.6667, 0.6667, 0.456], ["N", 0.8333, 1.0, 0.456], ["N", 0.6667, 0.1667, 0.456], ["N", 0.8333, 0.5, 0.456], ["N", 0.0, 0.8333, 0.456], ["N", 1.0, 0.3333, 0.456], ["Ga", 0.1667, 0.6667, 0.4159], ["Ga", 0.3333, 1.0, 0.4159], ["Ga", 0.1667, 0.1667, 0.4159], ["Ga", 0.3333, 0.5, 0.4159], ["Ga", 0.5, 0.8333, 0.4159], ["Ga", 0.5, 0.3333, 0.4159], ["Ga", 0.6667, 0.6667, 0.4159], ["Ga", 0.8333, 1.0, 0.4159], ["Ga", 0.6667, 0.1667, 0.4159], ["Ga", 0.8333, 0.5, 0.4159], ["Ga", 0.0, 0.8333, 0.4159], ["Ga", 1.0, 0.3333, 0.4159], ["N", 0.0, 0.5, 0.4028], ["N", 0.1667, 0.8333, 0.4028], ["N", 0.0, 0.0, 0.4028], ["N", 0.1667, 0.3333, 0.4028], ["N", 0.3333, 0.6667, 0.4028], ["N", 0.3333, 0.1667, 0.4028], ["N", 0.5, 0.5, 0.4028], ["N", 0.6667, 0.8333, 0.4028], ["N", 0.5, 0.0, 0.4028], ["N", 0.6667, 0.3333, 0.4028], ["N", 0.8333, 0.6667, 0.4028], ["N", 0.8333, 0.1667, 0.4028], ["Ga", 0.0, 0.5, 0.3626], ["Ga", 0.1667, 0.8333, 0.3626], ["Ga", 0.0, 0.0, 0.3626], ["Ga", 0.1667, 0.3333, 0.3626], ["Ga", 0.3333, 0.6667, 0.3626], ["Ga", 0.3333, 0.1667, 0.3626], ["Ga", 0.5, 0.5, 0.3626], ["Ga", 0.6667, 0.8333, 0.3626], ["Ga", 0.5, 0.0, 0.3626], ["Ga", 0.6667, 0.3333, 0.3626], ["Ga", 0.8333, 0.6667, 0.3626], ["Ga", 0.8333, 0.1667, 0.3626], ["N", 0.1667, 0.6667, 0.3495], ["N", 0.3333, 1.0, 0.3495], ["N", 0.1667, 0.1667, 0.3495], ["N", 0.3333, 0.5, 0.3495], ["N", 0.5, 0.8333, 0.3495], ["N", 0.5, 0.3333, 0.3495], ["N", 0.6667, 0.6667, 0.3495], ["N", 0.8333, 1.0, 0.3495], ["N", 0.6667, 0.1667, 0.3495], ["N", 0.8333, 0.5, 0.3495], ["N", 0.0, 0.8333, 0.3495], ["N", 1.0, 0.3333, 0.3495], ["H", 0.3333, 1.0, 0.3285], ["H", 0.1667, 0.1667, 0.3285], ["H", 0.3333, 0.5, 0.3285], ["H", 0.5, 0.8333, 0.3285], ["H", 0.6667, 0.6667, 0.3285], ["H", 0.6667, 0.1667, 0.3285], ["H", 0.8333, 0.5, 0.3285], ["H", 0.0, 0.8333, 0.3285], ["H", 1.0, 0.3333, 0.3285], ["Ga", 0.0023, 0.5045, 0.998], ["Ga", 0.1696, 0.8367, 0.0011], ["Ga", 0.0096, 0.0053, 0.0008], ["Ga", 0.1698, 0.3319, 0.9946], ["Ga", 0.3288, 0.6645, 0.0041], ["Ga", 0.3405, 0.1707, 0.0005], ["Ga", 0.5124, 0.5014, 0.9989], ["Ga", 0.6708, 0.8373, 0.0004], ["Ga", 0.4981, 0.9975, 0.9995], ["Ga", 0.6786, 0.3425, 0.0], ["Ga", 0.84, 0.6785, 0.999], ["Ga", 0.8328, 0.1705, 0.0012], ["N", 0.1686, 0.6703, 0.0148], ["N", 0.3397, 0.0031, 0.0142], ["N", 0.174, 0.1759, 0.0133], ["N", 0.3383, 0.4993, 0.0101], ["N", 0.5011, 0.8305, 0.013], ["N", 0.5088, 0.3354, 0.0134], ["N", 0.6709, 0.6736, 0.0131], ["N", 0.8373, 0.0052, 0.0123], ["N", 0.6657, 0.1653, 0.013], ["N", 0.842, 0.5134, 0.0131], ["N", 0.0045, 0.8385, 0.0147], ["N", 0.0038, 0.335, 0.0109], ["Ga", 0.1658, 0.6676, 0.054], ["Ga", 0.3341, 0.0005, 0.0533], ["Ga", 0.1678, 0.1684, 0.0527], ["Ga", 0.3336, 0.4978, 0.0523], ["Ga", 0.5007, 0.8338, 0.0535], ["Ga", 0.5011, 0.3328, 0.0531], ["Ga", 0.6678, 0.6675, 0.053], ["Ga", 0.8346, 0.0009, 0.0531], ["Ga", 0.6658, 0.1664, 0.0531], ["Ga", 0.8352, 0.5029, 0.0528], ["Ga", 0.0003, 0.8335, 0.0536], ["Ga", 0.0017, 0.3342, 0.0521], ["N", 0.0, 0.5, 0.0664], ["N", 0.1667, 0.8333, 0.0664], ["N", 0.0, 0.0, 0.0664], ["N", 0.1667, 0.3333, 0.0664], ["N", 0.3333, 0.6667, 0.0664], ["N", 0.3333, 0.1667, 0.0664], ["N", 0.5, 0.5, 0.0664], ["N", 0.6667, 0.8333, 0.0664], ["N", 0.5, 0.0, 0.0664], ["N", 0.6667, 0.3333, 0.0664], ["N", 0.8333, 0.6667, 0.0664], ["N", 0.8333, 0.1667, 0.0664], ["Ga", 0.0, 0.5, 0.1066], ["Ga", 0.1667, 0.8333, 0.1066], ["Ga", 0.0, 0.0, 0.1066], ["Ga", 0.1667, 0.3333, 0.1066], ["Ga", 0.3333, 0.6667, 0.1066], ["Ga", 0.3333, 0.1667, 0.1066], ["Ga", 0.5, 0.5, 0.1066], ["Ga", 0.6667, 0.8333, 0.1066], ["Ga", 0.5, 0.0, 0.1066], ["Ga", 0.6667, 0.3333, 0.1066], ["Ga", 0.8333, 0.6667, 0.1066], ["Ga", 0.8333, 0.1667, 0.1066], ["N", 0.1667, 0.6667, 0.1197], ["N", 0.3333, 1.0, 0.1197], ["N", 0.1667, 0.1667, 0.1197], ["N", 0.3333, 0.5, 0.1197], ["N", 0.5, 0.8333, 0.1197], ["N", 0.5, 0.3333, 0.1197], ["N", 0.6667, 0.6667, 0.1197], ["N", 0.8333, 1.0, 0.1197], ["N", 0.6667, 0.1667, 0.1197], ["N", 0.8333, 0.5, 0.1197], ["N", 0.0, 0.8333, 0.1197], ["N", 1.0, 0.3333, 0.1197], ["Ga", 0.1667, 0.6667, 0.1599], ["Ga", 0.3333, 1.0, 0.1599], ["Ga", 0.1667, 0.1667, 0.1599], ["Ga", 0.3333, 0.5, 0.1599], ["Ga", 0.5, 0.8333, 0.1599], ["Ga", 0.5, 0.3333, 0.1599], ["Ga", 0.6667, 0.6667, 0.1599], ["Ga", 0.8333, 1.0, 0.1599], ["Ga", 0.6667, 0.1667, 0.1599], ["Ga", 0.8333, 0.5, 0.1599], ["Ga", 0.0, 0.8333, 0.1599], ["Ga", 1.0, 0.3333, 0.1599], ["N", 0.0, 0.5, 0.173], ["N", 0.1667, 0.8333, 0.173], ["N", 0.0, 0.0, 0.173], ["N", 0.1667, 0.3333, 0.173], ["N", 0.3333, 0.6667, 0.173], ["N", 0.3333, 0.1667, 0.173], ["N", 0.5, 0.5, 0.173], ["N", 0.6667, 0.8333, 0.173], ["N", 0.5, 0.0, 0.173], ["N", 0.6667, 0.3333, 0.173], ["N", 0.8333, 0.6667, 0.173], ["N", 0.8333, 0.1667, 0.173], ["Ga", 0.0, 0.5, 0.2132], ["Ga", 0.1667, 0.8333, 0.2132], ["Ga", 0.0, 0.0, 0.2132], ["Ga", 0.1667, 0.3333, 0.2132], ["Ga", 0.3333, 0.6667, 0.2132], ["Ga", 0.3333, 0.1667, 0.2132], ["Ga", 0.5, 0.5, 0.2132], ["Ga", 0.6667, 0.8333, 0.2132], ["Ga", 0.5, 0.0, 0.2132], ["Ga", 0.6667, 0.3333, 0.2132], ["Ga", 0.8333, 0.6667, 0.2132], ["Ga", 0.8333, 0.1667, 0.2132], ["N", 0.1667, 0.6667, 0.2263], ["N", 0.3333, 1.0, 0.2263], ["N", 0.1667, 0.1667, 0.2263], ["N", 0.3333, 0.5, 0.2263], ["N", 0.5, 0.8333, 0.2263], ["N", 0.5, 0.3333, 0.2263], ["N", 0.6667, 0.6667, 0.2263], ["N", 0.8333, 1.0, 0.2263], ["N", 0.6667, 0.1667, 0.2263], ["N", 0.8333, 0.5, 0.2263], ["N", 0.0, 0.8333, 0.2263], ["N", 1.0, 0.3333, 0.2263], ["H", 0.3333, 1.0, 0.2473], ["H", 0.1667, 0.1667, 0.2473], ["H", 0.3333, 0.5, 0.2473], ["H", 0.5, 0.8333, 0.2473], ["H", 0.6667, 0.6667, 0.2473], ["H", 0.6667, 0.1667, 0.2473], ["H", 0.8333, 0.5, 0.2473], ["H", 0.0, 0.8333, 0.2473], ["H", 1.0, 0.3333, 0.2473], ["O", 0.1105, 0.7489, 0.61], ["O", 0.7731, 0.0013, 0.8737], ["O", 0.0342, 0.8563, 0.6546], ["Si", 0.3419, 0.2871, 0.6718], ["O", 0.5166, 0.7945, 0.8644], ["O", 0.2705, 0.7928, 0.6565], ["O", 0.0718, 0.5313, 0.7653], ["O", 0.6061, 0.0977, 0.7827], ["Si", 0.1605, 0.2393, 0.8723], ["O", 0.1429, 0.0859, 0.74], ["O", 0.6724, 0.2581, 0.9213], ["O", 0.9349, 0.0676, 0.7711], ["Si", 0.8763, 0.127, 0.8532], ["O", 0.1008, 0.0693, 0.874], ["Si", 0.1766, 0.9155, 0.8057], ["O", 0.1315, 0.8239, 0.7779], ["O", 0.2081, 0.1519, 0.6574], ["O", 0.5995, 0.9279, 0.9141], ["O", 0.1107, 0.8126, 0.8318], ["O", 0.1997, 0.5145, 0.919], ["O", 0.8051, 0.2224, 0.8486], ["O", 0.8645, 0.7276, 0.9627], ["O", 0.8834, 0.4559, 0.6092], ["O", 0.1427, 0.3948, 0.8029], ["O", 0.3356, 0.1596, 0.9634], ["Si", 0.7937, 0.7098, 0.766], ["O", 0.3294, 0.4222, 0.6611], ["Si", 0.562, 0.9841, 0.6817], ["O", 0.5122, 0.9591, 0.9634], ["O", 0.1685, 0.7595, 0.7274], ["O", 0.0327, 0.0101, 0.964], ["Si", 0.5171, 0.4142, 0.7757], ["O", 0.9407, 0.3758, 0.9278], ["O", 0.6975, 0.8698, 0.9602], ["O", 0.722, 0.0351, 0.6866], ["O", 0.178, 0.9994, 0.9172], ["O", 0.4905, 0.3135, 0.6599], ["Si", 0.0255, 0.4424, 0.7943], ["Si", 0.6462, 0.8072, 0.6418], ["O", 0.6284, 0.5794, 0.7677], ["Ge", 0.8086, 0.8103, 0.9405], ["O", 0.4093, 0.8906, 0.6093], ["O", 0.8544, 0.3289, 0.7929], ["Ge", 0.9423, 0.9795, 0.7996], ["O", 0.0051, 0.5935, 0.8664], ["O", 0.896, 0.0539, 0.8264], ["O", 0.8362, 0.7251, 0.6132], ["Si", 0.7937, 0.2815, 0.9423], ["O", 0.0441, 0.5575, 0.8167], ["Si", 0.6683, 0.3785, 0.9023], ["O", 0.1858, 0.8599, 0.9646], ["O", 0.0174, 0.2419, 0.8682], ["Si", 0.1693, 0.137, 0.6259], ["O", 0.5269, 0.0847, 0.6637], ["Si", 0.0421, 0.9525, 0.8983], ["O", 0.4526, 0.9046, 0.7056], ["O", 0.0244, 0.3974, 0.6422], ["Si", 0.6823, 0.2578, 0.7947], ["Si", 0.5573, 0.5212, 0.935], ["O", 0.8061, 0.8796, 0.6509], ["O", 0.9283, 0.9656, 0.6997], ["Si", 0.9656, 0.644, 0.8941], ["O", 0.0173, 0.9971, 0.615], ["Si", 0.6523, 0.2019, 0.8543], ["O", 0.7635, 0.3432, 0.6569], ["Si", 0.4603, 0.9576, 0.7912], ["O", 0.2561, 0.3217, 0.8454], ["Ge", 0.9566, 0.0182, 0.737], ["O", 0.7883, 0.3548, 0.9702], ["O", 0.9076, 0.9375, 0.9161], ["Si", 0.4185, 0.5351, 0.6378], ["Si", 0.3052, 0.1796, 0.7328], ["O", 0.9645, 0.1607, 0.6633], ["Ge", 0.3389, 0.9027, 0.7322], ["O", 0.407, 0.5083, 0.9362], ["O", 0.3818, 0.5871, 0.8276], ["O", 0.2911, 0.1355, 0.6097], ["O", 0.4027, 0.8715, 0.7624], ["O", 0.4408, 0.4632, 0.6114], ["Si", 0.61, 0.9407, 0.8805], ["O", 0.3471, 0.9958, 0.8044], ["O", 0.5471, 0.4037, 0.9139], ["Si", 0.078, 0.5289, 0.9337], ["O", 0.1165, 0.0219, 0.8063], ["Si", 0.9084, 0.4473, 0.6416], ["O", 0.6076, 0.226, 0.8247], ["O", 0.9324, 0.1629, 0.7217], ["O", 0.6414, 0.319, 0.8719], ["O", 0.3504, 0.6358, 0.6268], ["O", 0.8408, 0.794, 0.7959], ["Si", 0.4125, 0.7388, 0.8379], ["Ge", 0.1852, 0.008, 0.9525], ["Si", 0.3846, 0.7958, 0.6354], ["O", 0.6229, 0.3532, 0.7816], ["O", 0.3258, 0.2617, 0.7036], ["O", 0.0651, 0.6528, 0.9191], ["O", 0.8315, 0.8304, 0.7434], ["Ge", 0.0584, 0.6788, 0.7568], ["O", 0.4044, 0.4052, 0.799], ["Ge", 0.1036, 0.7512, 0.6454], ["O", 0.5627, 0.0507, 0.8695], ["Si", 0.1067, 0.6701, 0.8409], ["O", 0.8514, 0.1605, 0.6147], ["O", 0.4776, 0.8549, 0.8131], ["Si", 0.638, 0.97, 0.9456], ["Si", 0.917, 0.8515, 0.6343], ["O", 0.1245, 0.2578, 0.6167], ["O", 0.4096, 0.3098, 0.7522], ["O", 0.168, 0.3225, 0.957], ["O", 0.7748, 0.1283, 0.9518], ["Si", 0.981, 0.2393, 0.6352], ["O", 0.5324, 0.8581, 0.6557], ["O", 0.8817, 0.6294, 0.7574], ["Si", 0.8885, 0.0834, 0.6926], ["O", 0.9784, 0.5923, 0.6582], ["O", 0.983, 0.7944, 0.8874], ["Ge", 0.5891, 0.2446, 0.6467], ["O", 0.8099, 0.5279, 0.9033], ["O", 0.1034, 0.5526, 0.9662], ["Si", 0.2923, 0.4237, 0.8182], ["O", 0.3672, 0.0723, 0.7296], ["O", 0.5903, 0.4956, 0.9662], ["O", 0.581, 0.2316, 0.6112], ["O", 0.2289, 0.3063, 0.9021], ["O", 0.6681, 0.6753, 0.923], ["O", 0.2654, 0.717, 0.8487], ["O", 0.5674, 0.6469, 0.6512], ["Si", 0.2454, 0.4026, 0.9289], ["O", 0.6322, 0.8347, 0.6105]]}, "definitions": "The barrier for holes is the channel's valence edge less the insulator's, and that for electrons is the insulator's conduction edge less the channel's. By our own rule, the glass's valence edge passes over one filled level for every 20 anions, which in oxides usually puts it 0.2 to 0.7 eV under the highest, and with nitrogen can put it further. Its conduction edge passes over up to as many empty levels that are spread over fewer than ten atoms.", "run_times": ["r²SCAN and HSE06 on the channel's crystal (4 atoms): 11 s on 16 vCPUs (Intel Xeon).", "melt, quench and vibrations of the glass with PET-MAD, 6 runs (120 atoms): 2,476 to 2,564 s each on 4 vCPUs (AMD EPYC).", "r²SCAN relaxation of the glass in the DFT code, 5 runs (120 atoms): 98 to 581 s each on 16 vCPUs (AMD EPYC, Intel Xeon).", "levels of the glass in the DFT code, once with HSE06 and twice with dielectric-dependent PBE0, 5 runs (120 atoms): 268 to 457 s each on 16 vCPUs (AMD EPYC, Intel Xeon).", "r²SCAN relaxation of the glass in the DFT code, with no result: 325 s on 16 vCPUs (AMD EPYC).", "melt and quench of the insulator on the channel with PET-MAD, 10 runs (297 atoms): 1,249 to 1,980 s each on 16 vCPUs (AMD EPYC).", "r²SCAN relaxation of the stack in the DFT code, 10 runs (387 atoms): 276 to 650 s each on 16 vCPUs (AMD EPYC, Intel Xeon)."]}